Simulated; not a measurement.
{"formula": "K2AuOH", "space_group": "P2_1/m", "property": "effective masses", "method": {"name": "r²SCAN without spin–orbit coupling or phonons, as the bare bands' conductivity masses, averaged over each edge's carriers at 300 K", "program": "The DFT code and BoltzTraP2 26.3.1", "known_error": "In our tests against HSE06 with spin–orbit coupling, r²SCAN's mean masses were 8% off for the electrons of 12 semiconductors and 13% off for the holes of nine, which were mostly too light."}, "notes": ["A carrier's mass is the harmonic mean over directions.", "The distance to the next band is the least at one k-point, among the states within 0.1 eV of the edge.", "Spin–orbit coupling on its heavy atoms can change the masses markedly.", "Values are capped at 50 mₑ. A heavier mass is only rough, and the interpolation's noise can make it far too light.", "Coordinates of k are in the reciprocal axes of the conventional cell.", "The remaining notes are on the crystal's structure and ground state.", "In our tests on compounds of Rh, Ir, Pd, Pt or Au with oxygen or a halogen, the gap in r²SCAN was typically 30 to 50% narrower than HSE06's, which may itself be too wide."], "structure": {"cell": {"a": 6.792, "b": 4.125, "c": 8.715, "beta": 108.63}, "sites": [["K", "2e", 0.1985, 0.25, 0.3784], ["K", "2e", 0.2069, 0.25, 0.9669], ["Au", "2e", 0.668, 0.25, 0.2977], ["O", "2e", 0.8117, 0.25, 0.8289], ["H", "2e", 0.6614, 0.25, 0.7888]], "relaxed_in": "r²SCAN", "starting_structure": "a calculated one, made by putting other elements into a structure from the Materials Project or the Crystallography Open Database and relaxing it with the learned potential PET-OMat"}, "values": {"electron_mass_mₑ": 0.53, "electron_masses_by_direction_mₑ": {"at 14° from [10−1]": 0.45, "along [101]": 0.51, "along b": 0.66}, "electron_density_of_states_mass_mₑ": 0.84, "effective_density_of_conduction_states_at_300_K_per_cm3": 1.9e+19, "conduction_bottom_at": "near k = (0.55, 0, −0.34)", "distance_to_the_next_conduction_band_eV": 0.19, "hole_mass_mₑ": 1.2, "hole_masses_by_direction_mₑ": {"along b": 0.41, "along a": 24, "normal to the ab plane": "over 50"}, "hole_density_of_states_mass_mₑ": 8.4, "effective_density_of_valence_states_at_300_K_per_cm3": 6.1e+20, "valence_top_at": "zone-boundary point k = (0.5, 0.5, 0)", "distance_to_the_next_valence_band_eV": 0.0}, "ground_state": {"method": "r²SCAN", "program": "dft", "energy_above_hull_meV_per_atom": 30, "magnetic_order": "none"}, "notes_on_the_results": {"notes": ["Holes, whose edge lies at the zone-boundary point k = (0.5, 0.5, 0): 0.41 mₑ along b, 24.2 along a and over 220 normal to the ab plane, with a harmonic mean of 1.21. Their density-of-states mass, with all bands and valleys, is 8.41 mₑ. Two bands meet at the edge, to within 5 meV."]}, "run_times": {"this_property": ["r²SCAN single point with band energies, 2 runs (10 atoms, 36 k-points): 9 s (bands at 2 k-points) and 16 s (bands at 74 k-points) on 4 vCPUs (Intel Xeon).", "r²SCAN single point with band energies, 4 runs (10 atoms, 36 k-points): from 5 s (bands at 287 k-points) to 9 s (bands at 252 k-points) on 16 vCPUs, summing to 26 s.", "BoltzTraP2, band interpolation and Boltzmann transport (10 atoms, 4 bands, 573 irreducible k-points): 4 s on 4 vCPUs (AMD EPYC).", "Together these used 8.9 vCPU-minutes."]}}